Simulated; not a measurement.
{"series": "Substitutes for Zn, and its vacancy, at the 30° Shockley partial (Zn core) in ZnTe", "what_changes": "the defect", "about": "These values are gathered from the members' own records, and the series may have further members that aren't given here. A pair of members is compared in the methods that have both. The methods disagree on it if two put it in opposite orders, each by more than any stated margin, and it's otherwise too close to tell if one is within that margin. Signs are counted likewise. A percentage is null where the mean size is within the margin. Agreement between methods doesn't show that they're right.", "quantities": [{"quantity": "the binding energy at the best place found, with the Fermi level at mid-gap unless a note says otherwise, in eV (positive for attraction)", "methods_and_checks": ["Plane-wave PAW DFT, on periodic arrays of dislocations 1 to 4 nm apart. r²SCAN relaxed the structures, and the other methods are single points. This kind of calculation missed its small check against measurements. In Si, r²SCAN binds neutral O 44% and neutral B 90% more strongly than measured, and neutral Au 53% more weakly, though measurements average over sites. A weaker check of sites, mostly against images of nitride alloys, passed with 9 of 10: in eight cases in GaN, AlN and diamond (four from one experiment) r²SCAN puts the solute on the observed side of the core, as its size alone would, and in GaN it picks the dislocation that gathers more Al, but not the one that gathers more Mg. Binding energies in other hosts, and the charge levels, are unchecked."], "members": [{"member": "vacancy", "note": "Its charge is −2 at the core and −2 in the perfect crystal. Its record lists doubts."}, {"member": "Li", "note": "Its charge is −1 at the core and −1 in the perfect crystal. Its record lists doubts."}, {"member": "Na", "note": "Its charge is −1 at the core and −1 in the perfect crystal. Its record lists doubts.", "r²SCAN": 0.93, "dielectric-dependent r²SCAN hybrid": 0.93}, {"member": "Mg", "r²SCAN": 0.1, "HSE06": 0.09, "dielectric-dependent r²SCAN hybrid": 0.1}, {"member": "Al", "note": "Its charge is −1 at the core and +1 in the perfect crystal. Its record lists doubts.", "r²SCAN": 0.48, "HSE06": 0.31, "dielectric-dependent r²SCAN hybrid": 0.44}, {"member": "Fe", "r²SCAN": 0.06, "HSE06": 0.07, "dielectric-dependent r²SCAN hybrid": 0.07}, {"member": "Cu", "note": "Its charge is −1 at the core and −1 in the perfect crystal. Its record lists doubts."}, {"member": "Ga", "note": "Its charge is −1 at the core and +1 in the perfect crystal. Its record lists doubts."}, {"member": "Ag", "note": "Its charge is −1 at the core and −1 in the perfect crystal. Its record lists doubts."}, {"member": "Cd", "r²SCAN": 0.11, "HSE06": 0.1, "dielectric-dependent r²SCAN hybrid": 0.11}, {"member": "In", "note": "Its charge is −1 at the core and +1 in the perfect crystal. Its record lists doubts.", "dielectric-dependent r²SCAN hybrid": 0.8}, {"member": "Sn", "r²SCAN": 1.45, "HSE06": 1.45}, {"member": "Te", "note": "Its charge is −2 at the core and 0 in the perfect crystal. Its record lists doubts.", "r²SCAN": 1.94, "HSE06": 1.86, "dielectric-dependent r²SCAN hybrid": 1.99}, {"member": "Hg", "r²SCAN": 0.22, "HSE06": 0.21, "dielectric-dependent r²SCAN hybrid": 0.22}]}]}